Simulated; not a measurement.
{"formula": "Ti2Pd2InAl", "space_group": "P-6m2", "property": "plasma frequency and Fermi velocity", "method": {"name": "r²SCAN", "program": "The DFT code and BoltzTraP2 26.3.1", "known_error": "In our tests on 28 metals, its plasma frequencies missed the measured ones by 13% in the median and were mostly too high, most of all in the magnets Fe and FeSn, at 1.7 and 2.6 times the measured."}, "notes": ["BoltzTraP2 interpolated the bands from 1605 irreducible k-points. The sums over the Fermi surface are at 300 K, without spin–orbit coupling, averaged over magnetic domains. The plasma frequency is Drude's, unscreened. All electrons are taken to have one mean free path λ, which isn't calculated. Correlations that make electrons heavier are left out.", "These are the figures of the magnetic order that is given, and can change much with that order.", "The remaining notes are on the crystal's structure and ground state.", "r²SCAN can give a metal moments that are too large, or that the real one lacks, and can choose the wrong order."], "values": {"plasma_frequency_eV": 2.38, "rms_fermi_velocity_1e5_m_per_s": 2.32, "resistivity_times_mean_free_path_1e-16_ohm_m2": 22.5, "lowest_plasma_frequency_eV": 2.21, "highest_plasma_frequency_eV": 2.71, "resistivity_times_mean_free_path_along_best_axis_1e-16_ohm_m2": 17.4, "resistivity_times_mean_free_path_along_worst_axis_1e-16_ohm_m2": 26.4}, "structure": {"cell": {"a": 4.527, "c": 5.552}, "sites": [["Ti", "2g", 0, 0, 0.2381], ["Pd", "1c", "1/3", "2/3", 0], ["Pd", "1f", "2/3", "1/3", 0.5], ["In", "1d", "1/3", "2/3", 0.5], ["Al", "1e", "2/3", "1/3", 0]], "relaxed_in": "r²SCAN", "starting_structure": "a calculated one from the Open Quantum Materials Database"}, "ground_state": {"method": "r²SCAN", "program": "dft", "energy_above_hull_meV_per_atom": 31, "magnetic_order": "antiferromagnetic"}, "notes_on_the_results": {"notes": ["The plasma frequency is 2.21 eV in the ab plane and 2.71 along c, with a root mean square of 2.38. On their own k-mesh, these sums have 0.66 states per eV and atom at the Fermi level.", "The resistivity times λ is 26.4 × 10⁻¹⁶ Ω m² in the ab plane and 17.4 along c, with a harmonic mean of 22.5."]}, "run_times": {"this_property": ["r²SCAN single point with band energies, 15 runs (24 atoms, 432 k-points, spin-polarised): from 81 s (bands at 42 k-points) to 6.0 min (bands at 320 k-points) on 16 vCPUs (AMD EPYC), summing to 65 min.", "BoltzTraP2, band interpolation and Boltzmann transport, 5 runs (24 atoms, 28 bands): from 3 s (42 irreducible k-points) to 23 s (1,605 irreducible k-points) on 4 vCPUs (AMD EPYC), summing to 41 s.", "Together these used 17 vCPU-hours."]}}